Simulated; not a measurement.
{"material": "amorphous Al₅₄Ba₂₅Si₁₆Zr₅ oxide", "nominal_atomic_percent": {"Al": 21.77, "Ba": 10.08, "O": 59.68, "Si": 6.45, "Zr": 2.02}, "how_its_cells_were_made": "The learned potential PET-MAD-S 1.6 cooled 6 melts of about 101 atoms (starting temperature 3200 to 4100 K) at 71 to 90 K/ps, with its pressure corrected to DFT's, to 45% of their starting temperature, and then to 300 K in a few ps. VASP, in r²SCAN+rVV10 without spin, then relaxed each glass's atoms and volume at 0 K. Springs kept the hot anions from pairing. So fast a quench leaves more disorder than a real glass has, and the composition may really crystallise or unmix.", "cell": "Number 5 of 6. One cell's values scatter about the glass's.", "atoms_in_the_cell": {"Al": 22, "Ba": 11, "O": 60, "Si": 6, "Zr": 2}, "structure": {"method": "A learned potential's quench, last relaxed in r²SCAN+rVV10 by our DFT code.", "cubic_cell_side_angstrom": 11.421, "positions_angstrom": {"Al": [[9.85, 9.52, 2.23], [4.45, 7.08, 9.09], [0.4, 10.31, 10.61], [7.53, 2.48, 4.03], [1.42, 8.41, 8.42], [8.73, 10.92, 11.22], [3.43, 6.59, 1.9], [1.23, 4.05, 5.8], [4.35, 9.68, 7.98], [9.91, 3.35, 5.24], [4.03, 4.61, 4.23], [4.94, 4.61, 7.42], [4.17, 10.22, 4.85], [4.54, 2.14, 9.45], [8.97, 6.38, 5.71], [0.1, 0.98, 1.26], [0.32, 7.52, 1.13], [3.18, 2.55, 7.05], [4.57, 1.66, 4.08], [6.8, 10.16, 6.5], [6.04, 1.99, 6.67], [7.04, 4.74, 5.03]], "Ba": [[4.96, 7.4, 5.56], [1.22, 7.34, 4.69], [7.85, 7.99, 8.91], [1.47, 11.3, 6.9], [6.8, 10.43, 2.67], [8.97, 0.87, 8.07], [0.67, 2.36, 9.59], [2.38, 10.12, 2.09], [1.27, 3.85, 2.39], [8.46, 6.05, 1.97], [5.81, 3.17, 1.18]], "O": [[8.45, 1.08, 0.58], [5.47, 6.14, 8.02], [6.68, 0.43, 6.96], [5.49, 1.2, 10.63], [5.51, 7.94, 10.21], [6.25, 1.44, 3.51], [10.0, 7.58, 5.08], [5.93, 9.03, 7.56], [1.3, 9.98, 9.16], [5.94, 9.88, 4.98], [7.19, 2.97, 5.75], [0.39, 5.29, 6.76], [10.04, 3.41, 7.06], [3.87, 3.36, 10.53], [1.5, 4.63, 10.68], [9.32, 6.04, 7.42], [3.3, 8.21, 8.24], [3.54, 6.0, 9.99], [8.32, 3.75, 0.64], [0.44, 10.15, 4.45], [10.73, 2.48, 0.81], [4.31, 6.07, 3.31], [0.04, 3.63, 4.56], [9.28, 10.16, 3.85], [10.14, 10.74, 10.19], [1.68, 6.88, 2.07], [4.63, 10.63, 9.36], [1.07, 0.39, 11.37], [7.32, 10.71, 10.07], [9.22, 2.02, 4.21], [4.45, 1.96, 5.86], [0.66, 9.02, 0.35], [0.91, 7.02, 9.33], [5.44, 10.07, 0.36], [5.26, 4.71, 5.6], [8.98, 4.79, 4.92], [9.5, 2.4, 9.96], [6.61, 7.71, 1.23], [2.4, 4.87, 4.79], [3.74, 10.39, 6.53], [0.83, 1.32, 2.84], [8.47, 9.63, 6.81], [1.56, 2.45, 6.47], [3.98, 8.02, 1.04], [7.02, 4.06, 3.38], [3.88, 0.12, 3.75], [11.04, 6.24, 0.1], [10.44, 0.17, 6.02], [0.42, 8.75, 6.95], [3.28, 4.23, 7.44], [3.33, 8.87, 4.16], [3.99, 3.11, 3.31], [7.27, 6.48, 5.35], [10.7, 11.04, 1.94], [3.48, 5.04, 1.0], [10.49, 7.9, 2.3], [3.21, 1.56, 8.49], [8.63, 9.67, 1.0], [5.58, 2.98, 8.12], [10.85, 4.84, 9.21]], "Si": [[9.19, 2.5, 0.11], [5.42, 8.35, 0.37], [5.75, 11.0, 10.42], [10.48, 4.91, 7.61], [3.15, 4.77, 10.86], [0.37, 5.78, 10.17]], "Zr": [[10.77, 0.36, 3.97], [10.22, 9.44, 5.76]]}}, "density": {"method": "The volume that VASP's r²SCAN+rVV10 gave after the learned potential's quench.", "known_error": "It was 4% from the measured density (root mean square) in 45 oxide glasses and dense films.", "g_per_cm3": 3.81}, "thermal_conductivity": {"method": "Calculated by the harmonic theory of Allen and Feldman, in r²SCAN+rVV10 without spin, by our plane-wave PAW DFT code. That relaxed the cell's atoms again at its volume, to 0.003 eV/Å, and found its force constants by perturbation theory, at 500 eV and Γ. They were interpolated to 4×4×4 wavevectors, with the long-ranged forces of the Born charges. A mode's diffusivity sums its couplings to the others by the heat flux, and we gave that sum's delta function a Gaussian's standard deviation of 1.2 meV, which is four spacings of the lower half of the modes. The modes have Bose–Einstein statistics, and the structure is frozen at every temperature. Anharmonicity, the long free paths of sound waves, any electrons' heat and a film's interfaces are left out.", "known_error": "It usually reads low, and it failed its check on films. For about 55 bulk oxide glasses at room temperature, it gave a median 0.8 of the measured value, and 0.65 to 1.1 for eight in ten. About a quarter of those were measured as diffusivities, which we multiplied by our own heat capacities. For 19 oxide and nitride films the median was 0.8 too, but that range was 0.5 to 1.6, and it predicted the changes between one laboratory's films no better than assuming none. In–Zn and In–Ga–Zn oxides read 0.45 to 0.75, and no oxide of Hf or Zr could be checked. Other temperatures are nearly unchecked, and the cold values can be much lower still, as Si₃N₄'s was at 100 K.", "at_300_k_w_per_m_k": 0.644, "along_x_y_and_z_at_300_k_w_per_m_k": [0.683, 0.664, 0.585], "by_temperature_w_per_m_k": {"100 K": 0.32, "150 K": 0.442, "200 K": 0.531, "250 K": 0.596, "300 K": 0.644, "400 K": 0.707, "500 K": 0.744, "600 K": 0.767}}, "dielectric_response": {"method": "Perturbation theory in r²SCAN+rVV10 by our DFT code, on a shifted 2×2×2 mesh, with the ions' part from the harmonic modes at Γ. One soft mode can dominate that part in a cell.", "known_error": "These weren't themselves checked against measurements. In 356 oxide cells both constants were a median 2% above those of a method in VASP, whose static constant erred by about 25% against measured oxides. That one was 1.6 to 1.8 times too high for five of nine films with much La or Zr, and only 0.4 to 0.6 of the four highest measured constants, those of Nb₂O₅, SrTa₂O₆, LaLuO₃ and a bismuth borate.", "electronic_dielectric_constant": 2.83, "static_dielectric_constant": 9.72, "mean_born_charges_e": {"Al": 2.57, "Ba": 2.64, "O": -1.89, "Si": 3.16, "Zr": 4.25}}, "run_times": ["r²SCAN+rVV10 relaxation, perturbation theory with a field and Allen–Feldman sums in our DFT code (101 atoms): 446 s on 16 vCPUs (AMD EPYC)."]}